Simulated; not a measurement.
{"formula": "WB2", "space_group": "P6_3/mmc", "property": "the elastic constants, and the bulk, shear and Young's moduli", "method": {"name": "small strains, starting from the crystal as relaxed in revTPSS", "program": "VASP 6.6.1", "run_in": "revTPSS", "as_run": ["VASP strained the relaxed crystal, in revTPSS."], "in_general": "The cell is strained slightly along each independent direction, its atoms are relaxed, and the elastic constants are read from the stresses, in the ground state's own method and magnetic order. The moduli are Hill's means for a dense polycrystal at 0 K. They say how a perfect crystal gives at first, and nothing of when it yields or breaks. Our DFT code, VASP or ABINIT gives the forces and stresses, and our own scripts fit the constants to them. Outside our DFT code they also relax the atoms, and they correct VASP's stress for its cutoff.", "caveats": ["This compound was long called W₂B₅, but is now known to be W₂B₄."]}, "notes": ["VASP strained the relaxed crystal, in revTPSS."], "values": {"bulk_modulus_in_GPa": 342, "shear_modulus_in_GPa": 240, "Young's_modulus_in_GPa": 584}, "structure": {"cell": {"a": 2.997, "c": 13.953}, "sites": [["W", "4f", "1/3", "2/3", 0.6356], ["B", "2b", 0, 0, 0.25], ["B", "2c", "1/3", "2/3", 0.25], ["B", "4f", "1/3", "2/3", 0.0233]], "relaxed_in": "revTPSS", "starting_structure": "a calculated one from the Materials Project"}, "notes_on_the_results": {"notes": ["Elastic constants in GPa (atoms relaxed under strains of about 2%, x along a and y in the plane of a and b): C₁₁ = 623, C₁₂ = 156, C₁₃ = 202, C₃₃ = 730, C₄₄ = 248.", "A polycrystal, by Hill's mean: bulk modulus 342 GPa, shear modulus 240 GPa, Young's modulus 584 GPa, Poisson's ratio 0.22."]}, "run_times": {"this_calculation": ["The learned potential PET-OMat, finite-difference Hessian to precondition DFT's relaxation, 4 runs (12 atoms): 10 to 12 s each on 4 vCPUs (AMD EPYC), summing to 44 s.", "VASP, revTPSS relaxation in a fixed cell for the elastic constants, 2 runs (12 atoms, 1,805 k-points, 3 steps): 4.3 to 4.8 min each on 16 vCPUs (AMD EPYC).", "VASP, revTPSS relaxation in a fixed cell for the elastic constants, 2 runs (12 atoms, 1,805 k-points, 3 steps): 9.1 to 16 min each on 32 vCPUs.", "Together these used 16 vCPU-hours."]}}